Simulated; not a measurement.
{"formula": "TlYBi2O6", "space_group": "R3", "property": "orbital make-up of the electronic states", "method": {"name": "r²SCAN, with Löwdin's projections of the states", "program": "our DFT code", "known_error": "In our tests on 61 crystals, our DFT code and VASP agreed within 0.05 eV on a centre and 1 point on a share nine times in ten, but another choice of orbitals often changes a share by 10 to 60% of itself, and typically moves a centre by 0.1 eV, or by 0.3 for an early metal's d and 0.7 for a metal's p."}, "notes": ["Our DFT code projects the states on free atoms' orbitals, made orthogonal by Löwdin's method, and our own script averages over energy, so counts and shares are approximate.", "A shell's centre is the mean energy of the middle 80% of its filled states, over all its element's atoms, and its marks are the means around their 10% and 90% points. Its count includes its share of the bonds, so a formally empty shell has one too.", "What a shell has below the lowest energy that is counted, as in the 2s bands of N, O and F, is left out, so its count can be short.", "Energies are from the valence-band top, and states are counted down to −12 eV, or −17 for Tl 6s and Bi 6s. A shell may have gaps between its marks, so its centre is a mean and needn't be a level. Weight in a distant band can pull a mark far out, and the centre too.", "The shares of the highest filled and the lowest empty state are means over any states that are degenerate with them. Those within 0.3 eV can differ, since a flatter band nearby can outweigh that state.", "The rest of the states lies in shells that aren't named, such as most elements' outer s, or in no orbital, as between the atoms. Most metals' empty p shells aren't projected on, so their neighbours' counts and shares take in part of that weight.", "The d shell of Y is wide enough to take in part of the neighbours' states, so its weight in the filled states can be too high.", "These states are calculated without spin–orbit coupling, which would split Bi 6p and Tl 6p.", "The remaining notes are on the crystal's structure and ground state.", "The gap in r²SCAN is typically 20 to 30% too narrow, by our tests."], "structure": {"cell": {"a": 6.032, "c": 14.956}, "sites": [["Tl", "3a", 0, 0, 0], ["Y", "3a", 0, 0, 0.4964], ["Bi", "3a", 0, 0, 0.2796], ["Bi", "3a", 0, 0, 0.7843], ["O", "9b", 0.0817, 0.7067, 0.5502], ["O", "9b", 0.0872, 0.3786, 0.0504]], "relaxed_in": "r²SCAN", "starting_structure": "a calculated one from the Alexandria database"}, "values": {"filled_shells": {"Tl 6s": {"electrons_per_atom": 0.8, "centre_eV": -5.54, "lower_mark_eV": -5.6, "upper_mark_eV": -4.2}, "Tl 6p": {"electrons_per_atom": 0.7, "centre_eV": -3.16, "lower_mark_eV": -5.6, "upper_mark_eV": -1.6}, "Y 4d": {"electrons_per_atom": 1.2, "centre_eV": -2.72, "lower_mark_eV": -6.2, "upper_mark_eV": -0.9}, "Bi 6s": {"electrons_per_atom": 1.7, "centre_eV": -8.02, "lower_mark_eV": -9.9, "upper_mark_eV": -0.6}, "Bi 6p": {"electrons_per_atom": 1.4, "centre_eV": -3.25, "lower_mark_eV": -4.4, "upper_mark_eV": -1.5}, "O 2p": {"electrons_per_atom": 5.0, "centre_eV": -2.14, "lower_mark_eV": -4.8, "upper_mark_eV": -0.6}}, "shares_within_0.3_eV_of_the_valence_band_top_percent": {"O 2p": 79, "Bi 6s": 13, "Bi 6p": 4, "Y 4d": 2, "the rest": 3}, "shares_within_0.3_eV_of_the_conduction_band_bottom_percent": {"Tl 6s": 35, "O 2p": 34, "Bi 6p": 12, "Y 4d": 6, "Tl 6p": 2, "Bi 6s": 1, "the rest": 10}, "shares_of_the_highest_filled_state_percent": {"O 2p": 82, "Bi 6s": 13, "Bi 6p": 2, "the rest": 2}, "shares_of_the_lowest_empty_state_percent": {"O 2p": 32, "Tl 6s": 26, "Bi 6p": 19, "Y 4d": 7, "Tl 6p": 2, "the rest": 14}}, "ground_state": {"method": "r²SCAN", "program": "our DFT code", "energy_above_hull_meV_per_atom": 62, "magnetic_order": "none"}, "run_times": {"this_property": ["Our DFT code, r²SCAN single point with density of states (10 atoms, 5×5×5 k-mesh, 11×11×11 k-mesh for the density of states): 18 s on 16 vCPUs (AMD EPYC)."]}}